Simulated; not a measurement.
{"formula": "Ti13Bi3", "space_group": "Amm2", "property": "orbital make-up of the electronic states", "method": {"name": "r²SCAN, with Löwdin's projections of the states", "program": "our DFT code", "known_error": "In our tests on 61 crystals, our DFT code and VASP agreed within 0.05 eV on a centre and 1 point on a share nine times in ten, but another choice of orbitals often changes a share by 10 to 60% of itself, and typically moves a centre by 0.1 eV, or by 0.3 for an early metal's d and 0.7 for a metal's p."}, "notes": ["Our DFT code projects the states on free atoms' orbitals, made orthogonal by Löwdin's method, and our own script averages over energy, so counts and shares are approximate.", "A shell's centre is the mean energy of the middle 80% of its filled states, over all its element's atoms, and its marks are the means around their 10% and 90% points. Its count includes its share of the bonds, so a formally empty shell has one too.", "Energies are from the Fermi level, and states are counted down to −17 eV. A shell may have gaps between its marks, so its centre is a mean and needn't be a level. Weight in a distant band can pull a mark far out, and the centre too.", "Densities of states are of both spins, and are converged to about 5%, except beside narrow peaks and in dips. Those at the Fermi level are averaged over about 0.1 eV, so beside a steep edge they take in its tail.", "The rest of the states lies in shells that aren't named, such as most elements' outer s, or in no orbital, as between the atoms. Most metals' empty p shells aren't projected on, so their neighbours' counts and shares take in part of that weight.", "These states are calculated without spin–orbit coupling, which would split Bi 6p.", "The remaining notes are on the crystal's structure and ground state.", "r²SCAN can give a metal moments that are too large, or that the real one lacks, and can choose the wrong order."], "values": {"filled_shells": {"Ti 3d": {"electrons_per_atom": 2.9, "centre_eV": -1.19, "lower_mark_eV": -2.9, "upper_mark_eV": -0.3}, "Bi 6s": {"electrons_per_atom": 1.7, "centre_eV": -11.86, "lower_mark_eV": -12.7, "upper_mark_eV": -8.3}, "Bi 6p": {"electrons_per_atom": 3.8, "centre_eV": -3.69, "lower_mark_eV": -5.4, "upper_mark_eV": -1.3}}, "states_at_the_fermi_level_per_eV_per_atom": 0.57, "mean_states_per_eV_per_atom_in_ranges_from_the_fermi_level": {"−1.5 to 0 eV": 1.28, "−0.3 to 0 eV": 0.76, "0 to 0.3 eV": 0.64, "0 to 1.5 eV": 1.13}, "shares_at_the_fermi_level_percent": {"Ti 3d": 89, "Bi 6p": 3, "the rest": 8}, "states_at_the_fermi_level_per_eV_per_atom_of_its_element": {"Ti 3d": 0.62, "Bi 6s": 0.014, "Bi 6p": 0.08}}, "structure": {"cell": {"a": 7.459, "b": 8.771, "c": 9.243}, "sites": [["Ti", "2a", 0, 0, 0], ["Ti", "2a", 0, 0, 0.4747], ["Ti", "2b", 0.5, 0, 0.4836], ["Ti", "4c", 0.2508, 0, 0.2584], ["Ti", "4d", 0, 0.2272, 0.2367], ["Ti", "4e", 0.5, 0.2422, 0.7431], ["Ti", "8f", 0.2468, 0.2486, 0.4845], ["Bi", "2b", 0.5, 0, 0.0263], ["Bi", "4c", 0.2337, 0, 0.7234]], "relaxed_in": "r²SCAN", "starting_structure": "a calculated one from the Alexandria database"}, "ground_state": {"method": "r²SCAN", "program": "our DFT code", "energy_above_hull_meV_per_atom": 53, "magnetic_order": "ferrimagnetic"}, "notes_on_the_results": {"notes": ["Within 1.5 eV of the Fermi level the density of states, per eV and atom and averaged over about 0.1 eV, is highest (1.64) at −0.75 eV. It stays above half of that from −1.98 to −0.18 eV, which reaches beyond those 1.5 eV. Within 1.5 eV of the Fermi level it is lowest (0.55) at +0.05 eV."]}, "run_times": {"this_property": ["Our DFT code, r²SCAN single point with density of states (16 atoms, 180 k-points, 1,089-point k-mesh for the density of states, spin-polarised): 6.5 min on 16 vCPUs (Intel Xeon)."]}}